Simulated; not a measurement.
{"formula": "Y4AlBi", "space_group": "F-43m", "property": "relaxed structure and formation energy", "method": {"name": "r²SCAN", "program": "our DFT code", "known_error": "On alloys and other crystals with few anions or none in our tests, it missed measured formation enthalpies by 0.05 eV per atom and volumes by 1.5% on average. Its competing phases and elements may have used any of our builds. Put on one zero, their energies agreed within 0.13 meV per atom in nine of ten, but about one magnetic run in fifty ended in another state."}, "notes": ["A learned potential took the relaxation's first steps, and DFT finished it. No distortion of lower symmetry was looked for, except any that an order of spins or orbitals brings, so the crystal may be unstable against one.", "The hull is built from a list of measured and predicted phases of these elements, in the same method. Most of those were relaxed by a learned potential and then loosely by DFT, which in a few left the potential's cell as it was.", "In our tests the cohesive energies of 22 transition metals missed by 0.4 eV per atom on average, and a compound carries its elements' errors in proportion.", "Without spin–orbit coupling, which lowers free atoms of Tl, Pb, Bi and Po, the cohesive energy is too high.", "The states at the Fermi level are averaged over about 0.1 eV.", "A label such as Y1 counts that element's sites, in the structure's order.", "The formation energy is relative to hcp Y (ferromagnetic in r²SCAN, unlike the real metal; the moments lower that metal by about 40 meV per Y atom), fcc Al and rhombohedral Bi.", "Our list of phases has no other structure of this formula, so none was compared."], "caution": "Some of these results are doubtful; see the notes after them.", "structure": {"cell": {"a": 14.106}, "sites": [["Y", "16e", 0.122, 0.122, 0.122], ["Y", "24f", 0.3032, 0, 0], ["Y", "24g", 0.5638, 0.25, 0.25], ["Al", "16e", 0.9045, 0.9045, 0.9045], ["Bi", "16e", 0.3486, 0.3486, 0.3486]], "relaxed_in": "r²SCAN", "before_relaxation": {"source": "a calculated one from the Alexandria database", "space_group": "F-43m", "cell": {"a": 14.103}, "sites": [["Y", "16e", 0.1202, 0.1202, 0.1202], ["Y", "24f", 0.3062, 0, 0], ["Y", "24g", 0.5639, 0.25, 0.25], ["Al", "16e", 0.9032, 0.9032, 0.9032], ["Bi", "16e", 0.3469, 0.3469, 0.3469]]}}, "values": {"formation_energy_eV_per_atom": -0.487, "energy_above_hull_meV_per_atom": 83, "cohesive_energy_eV_per_atom": 4.21, "band_gap_eV": 0.0, "states_at_fermi_level_per_eV_per_atom": 0.65, "unenhanced_sommerfeld_coefficient_mJ_per_K2_per_mol_of_atoms": 1.52, "density_g_per_cm3": 5.6, "volume_Å3_per_atom": 29.24, "magnetic_order": "ferromagnetic", "kind_of_order_is_decided_in_this_method": false, "net_moment_μB_per_formula_unit": 0.67, "formation_energy_with_spin_orbit_eV_per_atom": -0.475, "band_gap_with_spin_orbit_eV": 0.0, "states_at_fermi_level_with_spin_orbit_per_eV_per_atom": 0.64, "dimensions_of_bonding": 3, "is_polar": false, "nearest_neighbours_Å": {"Y–Bi": 3.09, "Y–Al": 3.11}, "neighbours": {"Y1": "3 Al at 3.11 Å, 3 Bi at 3.25 Å and 6 Y (3 at 3.53 and 3 at 3.66 Å) [icosahedron]", "Y2": "2 Bi at 3.09 Å (156° apart), 2 Al at 3.49 Å and 10 Y (2 at 3.53, 4 at 3.72 and 4 at 3.93 Å)", "Y3": "2 Al at 3.11 Å (163° apart), 2 Bi at 3.62 Å and 10 Y (2 at 3.66 and 8 at 3.72 Å)", "Al": "9 Y (6 at 3.11 and 3 at 3.49 Å)", "Bi": "9 Y (3 at 3.09, 3 at 3.25 and 3 at 3.62 Å)"}, "shortest_distances_of_other_pairs_Å": {"Al–Al": 3.81, "Bi–Bi": 3.93}, "lowest_mixture_of_other_formulas": [{"formula": "Y5Al2Bi2", "space_group": "Cmce", "share_of_atoms": 0.75, "formation_energy_eV_per_atom": -0.76, "structure_is_from": "Alexandria"}, {"formula": "Y", "share_of_atoms": 0.25}], "energy_above_that_mixture_meV_per_atom": 83}, "notes_on_the_results": {"notes": ["The values with spin–orbit coupling rest on a further run, with no atom moved and the spins started along c. All the others leave it out. In our tests on six compounds, our DFT code and VASP differed by 0.01 eV per atom on average in the coupling's effect on the formation energy. The coupling's change in the states at the Fermi level is only rough, above all near a band's edge, since its tetrahedra aren't corrected for the bands' curvature. The states vary steeply with energy near the Fermi level, so their average can be far from the density at that level itself.", "The magnetic order is undecided, since a rougher run with opposed spins, which are slight within the atomic spheres, ended near or below parallel spins and wasn't followed up. DFT often gives a metal weak moments that the real one lacks, so this one's may not be real."]}, "run_times": {"relaxation_and_ground_state": ["The learned potential PET-MAD, first guess at the structure, which DFT may not use (24 atoms): 11 s on 4 vCPUs (AMD EPYC).", "Our DFT code, r²SCAN single point, 3 runs (24 atoms): from 34 s (16 k-points, spin-polarised) to 48 s (4×4×4 k-mesh, light settings) on 4 vCPUs (Intel Xeon), summing to 2.0 min.", "Our DFT code, r²SCAN single point, 8 runs (spin-polarised): from 27 s (24 atoms, 4×4×4 k-mesh, light settings) to 6.1 min (48 atoms, 32 k-points, light settings) on 16 vCPUs (Intel Xeon), summing to 13 min.", "Our DFT code, r²SCAN relaxation, 2 runs (24 atoms, 4×4×4 k-mesh): 25 s (4 steps) and 1.9 min (spin-polarised, 7 steps) on 16 vCPUs (Intel Xeon).", "Our DFT code, r²SCAN single point with band energies (24 atoms, 5×5×5 k-mesh, bands at 32 k-points, spin-polarised): 98 s on 16 vCPUs (Intel Xeon).", "Our DFT code, r²SCAN single point with density of states (24 atoms, 3×3×3 k-mesh, 6×6×6 k-mesh for the density of states, spin-polarised): 70 s on 16 vCPUs (Intel Xeon).", "Our DFT code, r²SCAN+SOC single point with density of states (24 atoms, 3×3×3 k-mesh, 6×6×6 k-mesh for the density of states): 3.8 min on 16 vCPUs (Intel Xeon).", "Together these used 6.0 vCPU-hours."]}}